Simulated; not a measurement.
{"formula": "SnS2", "space_group": "P6_3mc", "property": "Pockels effect", "method": {"name": "r²SCAN perturbation theory for χ⁽²⁾, the Raman tensors and the Born charges, and r²SCAN+rVV10 finite displacements for the vibrations at Γ, in a clamped cell at 0 K and at low optical frequency", "program": "The DFT code, with our own scripts for combining those by Veithen, Gonze and Ghosez's formula", "known_error": "In our tests on ten bulk crystals with gaps over 1.5 eV in r²SCAN, a main entry was typically 16% from the measured one and 0.6 to 1.3 times it, but three or four times off against films of AlN and GaN, and other entries were rougher."}, "notes": ["r is in Voigt's notation, with x along a and z along c. Symmetry gives the entries that aren't listed, and all change sign in the inverted crystal.", "Each largest value is over all polarisations of the light and directions of the field. The field's sense, which isn't given, is the one that makes r positive, and its parts' signs follow that.", "A field E changes the refractive index n by −n³rE/2.", "Where a cation has a lone pair, as Pb, Bi and Sn can, r²SCAN can greatly overstate the polar distortion, as it did in PbTiO₃ and Sn₂P₂S₆.", "The values leave out spin–orbit coupling.", "The remaining notes are on the crystal's structure and ground state.", "The gap in r²SCAN+rVV10 is typically 20 to 30% too narrow, by our tests."], "structure": {"cell": {"a": 3.661, "c": 11.942}, "sites": [["Sn", "2b", "1/3", "2/3", 0], ["S", "2a", 0, 0, 0.1227], ["S", "2b", "1/3", "2/3", 0.3774]], "relaxed_in": "r²SCAN+rVV10", "starting_structure": "a calculated one from the Materials Project"}, "values": {"largest_r_pm_per_V": 1.3, "largest_n3r_pm_per_V": 19.9, "largest_n3r_over_the_permittivity_along_the_field_pm_per_V": 2.6, "of_the_largest_r": {"light_polarised": "at θ = 42° from z, at any φ", "field": "at θ = 50° from z and at the light's φ", "electrons_part_pm_per_V": 1.15, "ions_part_pm_per_V": 0.14, "clamped_permittivity_along_the_field": 12.1, "vibrations_that_give_most": [{"frequency_cm-1": 206, "part_pm_per_V": 0.28, "kinetic_energy": "96% on S"}, {"frequency_cm-1": 209, "part_pm_per_V": -0.22, "kinetic_energy": "69% on S and 31% on Sn"}, {"frequency_cm-1": 317, "part_pm_per_V": 0.06, "kinetic_energy": "100% on S"}]}, "of_the_largest_n3r": {"light_polarised": "at θ = 55° from z, at any φ", "field": "at θ = 51° from z and at the light's φ", "refractive_index": 2.538, "r_pm_per_V": 1.22, "electrons_part_pm_per_V": 1.1, "ions_part_pm_per_V": 0.12, "vibrations_that_give_most": [{"frequency_cm-1": 206, "part_pm_per_V": 0.27, "kinetic_energy": "96% on S"}, {"frequency_cm-1": 209, "part_pm_per_V": -0.21, "kinetic_energy": "69% on S and 31% on Sn"}]}, "of_the_largest_n3r_over_the_permittivity": {"light_polarised": "at θ = 62° from z, at any φ", "field": "at θ = 12° from z and at the light's φ", "refractive_index": 2.598, "r_pm_per_V": 0.89, "electrons_part_pm_per_V": 0.8, "ions_part_pm_per_V": 0.09, "clamped_permittivity_along_the_field": 6.0, "vibrations_that_give_most": [{"frequency_cm-1": 206, "part_pm_per_V": 0.06, "kinetic_energy": "96% on S"}, {"frequency_cm-1": 317, "part_pm_per_V": 0.06, "kinetic_energy": "100% on S"}]}, "r_pm_per_V": {"r51": 1.0, "r33": 0.96, "r13": 0.67}, "electrons_parts_pm_per_V": {"r51": 0.92, "r33": 0.77, "r13": 0.63}, "ions_parts_pm_per_V": {"r51": 0.08, "r33": 0.19, "r13": 0.05}, "refractive_indices_for_light_polarised": {"across c": 2.726, "along c": 2.257}}, "measured": ["Measured on SnS2 (P-3m1): refractive index 2.85 (in the basal plane).", "Measured on SnS2 (P-3m1): refractive index 2.16 (along c)."], "ground_state": {"method": "r²SCAN+rVV10", "program": "dft", "energy_above_hull_meV_per_atom": 0, "magnetic_order": "none"}, "notes_on_the_results": {"notes": ["The electrons' response keeps r²SCAN's own gap, which is about 1.7 eV on its k-mesh, though a mesh can miss the band edges. The cell is clamped, as above its acoustic resonances, so the part that a piezoelectric strain adds is left out."]}, "run_times": {"this_property": ["r²SCAN DFPT Raman tensors and χ⁽²⁾ with their ground state (6 atoms, 98 k-points, 576-point k-mesh for the field's response in a reduced basis): 3.6 min on 16 vCPUs (AMD EPYC).", "r²SCAN+rVV10 finite-difference Γ-point phonons with their ground state (6 atoms, 192 k-points): 71 s on 16 vCPUs (Intel Xeon).", "r²SCAN DFPT permittivity and Born charges with their ground state (6 atoms, 192 k-points, 256-point k-mesh for the field's response in a reduced basis): 2.5 min on 4 vCPUs (AMD EPYC).", "Together these used 87 vCPU-minutes."]}}